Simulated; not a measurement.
{"step": "CHNH2* → CNH2* + H*", "face": "γ-TiAl(110)", "about": "Part of a network of reactions for the thermal atomic layer deposition of TiAl on itself. The slab was cut from the crystal at rev-vdW-DF2's lattice (a = 2.808, c = 4.064 Å), and is 8.4 Å thick, with its lowest 57% of atoms held and Al outermost. Its indices are those of the usual four-atom cell, whose a is √2 times that one. In rev-vdW-DF2 it had the lowest surface energy, by only 1 to 3%, of 8 endings of 5 low-index faces that aren't polar, each in its smallest cell, at chemical potentials midway between those of the film's equilibria with its two neighbouring solids. In rev-vdW-DF2's tests of this slab with Cl, CO and an adatom, a finer k-mesh than the energies' moved an energy of adsorption by up to 0.02 eV (1.3%), a wider cell (where the site was the same) by 0.02 eV (1.4%), and more held layers by 0.09 eV (6.0%), where the percentages are of those energies' mean size. The film is taken to be this form of the crystal, though it may grow in another, or be amorphous. The clean slab has no moment in rev-vdW-DF2, but r²SCAN+rVV10 has a magnetic state that is 5 meV an atom lower, which isn't used.", "method": "Plane-wave PAW DFT in our DFT code. rev-vdW-DF2 made the structures and vibrations, from starts that learned potentials proposed, and r²SCAN+rVV10, optB88-vdW and RPBE are single points on those structures. optB88-vdW is close kin to rev-vdW-DF2, so their agreement shows little, and RPBE has no dispersion, so it binds large fragments too weakly. A star marks what is adsorbed. Each fragment is alone in its cell on a clean face, where a film that grows is crowded and rough. Energies are electronic, with no zero-point energy unless they say so. The slab is Al48Ti36, with its lowest 48 atoms held, in a cell of 1.37 nm² by 25 Å, with a dipole correction. Its k-mesh is 2×2 shifted for structures and 3×3 for energies, which are extrapolated from a Gaussian smearing of 0.2 eV. Each energy had a search for lower electronic states. rev-vdW-DF2's also tested for a magnet, and the other methods have spin only where it found one. Wavenumbers are with the slab held still, so by the reduced mass the stretch of a bond to one of its atoms is too low, by up to about half where that atom is much the lighter. Reactants and products are each at their lowest found, and apart, from runs that aren't among those timed here. Atoms count as bonded within 1.22 times the sum of their covalent radii plus 0.1 Å, and hollows of different stacking aren't told apart.", "search": "The learned potential PET-MAD began 18 scans and 40 guesses with the bonds half made, and refined the lowest, which it also tried at 24 other places. Another learned potential climbed from 32 copies of the lowest tops. DFT tried 1 of the lowest paths, and a lower one may exist. Moves between sites and conformers are taken to be faster than the step. One calculator jumped between all these structures, which is the likely cause of any warning on its trajectory's energy.", "known_errors": ["Against 15 barriers of small molecules on Ru, Rh, Ir and NiAl, derived from measurements (three are those of functionals that match molecular beams, one of them RPBE), the mean absolute error was 0.41 eV (46% of the mean size) in rev-vdW-DF2, 0.50 (55%) in r²SCAN+rVV10, 0.35 (39%) in optB88-vdW and 0.16 (18%) in RPBE. On average rev-vdW-DF2 put the 7 from the gas 0.56 eV (77%) too low, the 5 splittings on the surface 0.29 eV (31%) too low and the 3 recombinations 0.28 eV (22%) too high. In rev-vdW-DF2, 29 differences between them of over 0.2 eV (0.87 on average) were 58% off, and 86% had the right sign. So rev-vdW-DF2 missed our pass mark (0.2 eV and 25%, with differences under 50% off and 85% right in sign). RPBE met it. Trends between faces are barely tested. No measured case had a halogen, a precursor or a large ligand, or was on Mo or a silicide.", "A random 162 steps were searched again on PET-MAD alone, about three times as hard and from another seed. In rev-vdW-DF2 its top was over 0.1 eV lower (about 14% of a typical barrier) in 24, and that much higher in 11. Only 10 of the lower ones were converged saddles that lead to the products, and those were at most 0.5 eV lower.", "As a test of the program alone, VASP made r²SCAN+rVV10 single points on the same structures for 1099 steps of smaller fragments without spin. Its barriers differed from our DFT code's by a mean 0.004 eV (0.6% of their mean size), and by at most 0.03."], "outcome": "The top is a saddle that was converged on DFT's forces, with a negative curvature along its mode. DFT relaxations from its two sides gave the structures before and after it. Those could stop at 0.05 eV/Å, so either may be a shelf and no true minimum.", "top_above_the_reactants_eV": {"rev-vdW-DF2": 0.33, "r²SCAN+rVV10": 0.35, "optB88-vdW": 0.36, "RPBE": 0.37, "range": "0.04 eV, 11% of their mean size (0.03 eV without RPBE)"}, "reaction_energy_eV": {"rev-vdW-DF2": -0.65, "r²SCAN+rVV10": -0.71, "optB88-vdW": -0.67, "RPBE": -0.58, "range": "0.13 eV, 20% of their mean size (0.06 eV without RPBE)", "signs": "agree"}, "rates": {"about": "By transition-state theory, at kT/h over the highest in free energy of the top and the two sides, with no tunnelling, diffusion or count of equivalent paths. Where two fragments meet, a constant is per site, and is to be multiplied by both coverages. The adsorbate's atoms vibrate harmonically on a rigid slab, with imaginary modes and those under 50 cm⁻¹ raised to that, which understates the entropy of what is loosely bound.", "°C": [200, 300, 400], "forward": {"rev-vdW-DF2_zero_point_change_to_the_top_eV": -0.15, "rev-vdW-DF2_prefactor_over_the_top_at_300_°C_per_s": "1.4e+13", "log10_rate_constant_per_s": {"rev-vdW-DF2": [11.2, 11.6, 11.9], "r²SCAN+rVV10": [11.0, 11.4, 11.8], "optB88-vdW": [10.9, 11.4, 11.7], "RPBE": [10.8, 11.3, 11.6], "range": [0.4, 0.3, 0.3], "range_without_RPBE": [0.3, 0.2, 0.2]}}, "backward": {"rev-vdW-DF2_zero_point_change_to_the_top_eV": -0.06, "rev-vdW-DF2_prefactor_over_the_top_at_300_°C_per_s": "1.5e+13", "log10_rate_constant_per_s": {"rev-vdW-DF2": [3.3, 5.1, 6.3], "r²SCAN+rVV10": [2.5, 4.4, 5.8], "optB88-vdW": [2.8, 4.7, 6.0], "RPBE": [3.6, 5.4, 6.6], "range": [1.1, 1.0, 0.8], "range_without_RPBE": [0.8, 0.7, 0.5]}}}, "in_rev-vdW-DF2": {"apart": {"CHNH2*": "C to 2 Al and 2 Ti; H to 1 Ti; N to 1 Al", "CNH2*": "C to 2 Al and 2 Ti; N to 1 Al", "H*": "H to 1 Al and 2 Ti"}, "along_the_path": {"before": {"eV_against_the_top_on_the_structures_mesh": -0.34, "parting_C1–H2_Å": 1.16, "bonded": "C to 2 Al and 2 Ti; H to 1 Ti; N to 1 Al"}, "top": {"eV_against_the_top_on_the_structures_mesh": 0.0, "parting_C1–H2_Å": 1.62, "bonded": "C to 2 Al and 2 Ti; H to 1 Ti; N to 1 Al"}, "after": {"eV_against_the_top_on_the_structures_mesh": -0.96, "parting_C1–H2_Å": 2.83, "bonded": "C to 2 Al and 2 Ti; H to 1 Al and 2 Ti; N to 1 Al"}}, "at_the_top": {"bonds_to_the_slab_Å": {"C1–Ti(s)": [2.09, 2.16], "C1–Al(s)": [2.15, 2.15], "H2–Ti(s)": [1.8], "N3–Al(s)": [2.07]}, "own_bonds_Å": {"C1–N3": 1.49, "N3–H4": 1.03, "N3–H5": 1.03}, "bader_charge_e": -2.02, "bader_charges_e": {"C1": -1.21, "H2": -0.37, "N3": -1.17, "H4": 0.37, "H5": 0.36}, "work_function_eV": {"clean": 4.29, "with_it": 3.84}, "d_band_centre_of_the_bonded_atoms_when_clean_eV": 1.13, "largest_move_of_a_slab_atom_Å": 0.22, "wavenumbers_cm-1": "985i 179 264 279 356 423 484 619 877 1000 1094 1526 1528 3226 3363", "structure_Å": "C1 0.00 0.00 0.34; H2 -0.38 1.57 0.44; N3 0.69 0.02 1.66; H4 0.49 -0.82 2.22; H5 0.53 0.87 2.22; Ti(s) 0.03 -1.36 -1.24; Ti(s) 0.05 1.39 -1.31; Al(s) 2.14 -0.05 0.19; Al(s) -2.13 -0.09 0.08"}}, "run_times": ["a search for a fragment's poses with the learned potential PET-MAD (89 atoms): 177 s on 16 vCPUs (AMD EPYC).", "a search for a step's saddles with the learned potential PET-MAD (89 atoms): 725 s on 16 vCPUs (AMD EPYC).", "rev-vdW-DF2 search for a saddle and its ends in our DFT code, with the learned potential PET-MAD choosing the steps (89 atoms): 222 s on 16 vCPUs (AMD EPYC).", "rev-vdW-DF2 relaxation of a slab in our DFT code (84 atoms): 24 s on 16 vCPUs (AMD EPYC).", "rev-vdW-DF2 single point on a slab in our DFT code, with a search for lower electronic states, 3 runs (84 to 89 atoms): 22 to 260 s each on 16 vCPUs (AMD EPYC).", "r²SCAN+rVV10 single point on a slab in our DFT code, with a search for lower electronic states, 2 runs (84 to 89 atoms): 85 to 136 s each on 16 vCPUs (AMD EPYC).", "optB88-vdW single point on a slab in our DFT code, with a search for lower electronic states, 2 runs (84 to 89 atoms): 35 to 93 s each on 16 vCPUs (AMD EPYC).", "RPBE single point on a slab in our DFT code, with a search for lower electronic states, 2 runs (84 to 89 atoms): 26 to 47 s each on 16 vCPUs (AMD EPYC).", "searches for saddles and their ends with a learned potential, and not DFT (89 atoms): 28 s on one shared H100.", "rev-vdW-DF2 force constants of an adsorbate by finite differences in our DFT code (89 atoms): 385 s on 16 vCPUs (AMD EPYC)."]}